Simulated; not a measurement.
{"formula": "LaCuAl5", "space_group": "P4/mmm", "property": "electric field gradients and quadrupole couplings", "method": {"name": "r²SCAN", "program": "dft", "known_error": "In our tests on 74 crystals, 83 quadrupole couplings of various elements lay typically 10% from the measured ones, and within 25% four times in five, though small ones can be far off."}, "notes": ["The gradients are for atoms at rest. Vzz is the tensor's principal value of largest size. A coupling is the size of eQVzz/h, for the isotope's tabulated quadrupole moment Q (Stone, IAEA, INDC(NDS)-0833, 2021). A site's number counts its element's sites in the structure's order."], "caution": "Some of these results are doubtful; see the notes after them.", "values": {"sites": {"La": {"Vzz_1e21_V_per_m2": 3.15, "asymmetry": 0.0, "isotope": "139La", "quadrupole_coupling_size_MHz": 15.7, "highest_NQR_line_MHz": 3.36}, "Cu": {"Vzz_1e21_V_per_m2": -0.73, "asymmetry": 0.0, "Vzz_axis": "along c", "isotope": "63Cu", "quadrupole_coupling_size_MHz": 3.87, "highest_NQR_line_MHz": 1.93}, "Al1": {"Vzz_1e21_V_per_m2": 1.8, "asymmetry": 0.0, "isotope": "27Al", "quadrupole_coupling_size_MHz": 6.39, "highest_NQR_line_MHz": 1.92}, "Al2": {"Vzz_1e21_V_per_m2": 3.15, "asymmetry": 0.21, "isotope": "27Al", "quadrupole_coupling_size_MHz": 11.2, "highest_NQR_line_MHz": 3.33}}}, "structure": {"cell": {"a": 4.368, "c": 7.023}, "sites": [["La", "1a", 0, 0, 0], ["Cu", "1b", 0, 0, 0.5], ["Al", "1c", 0.5, 0.5, 0], ["Al", "4i", 0, 0.5, 0.3088]], "relaxed_in": "r²SCAN", "starting_structure": "a guess, made by putting other elements into a known structure and scaling its cell"}, "ground_state": {"method": "r²SCAN", "program": "dft", "energy_above_hull_meV_per_atom": 159, "magnetic_order": "none"}, "notes_on_the_results": {"notes": ["At Cu, a coarser mesh of k-points changes the gradient by 5%.", "By Löwdin's projections, Cu's d orbitals hold 9.66 electrons, and dxy + dx²−y² − (dxz + dyz)/2 − dz² is −0.02, with z along the axis of Vzz. These counts move charge from anions to cations, so they compare only between sites with like neighbours, and to about 0.03 electron. A positive imbalance makes Vzz more positive, but uneven p orbitals, which aren't counted, often outweigh it.", "At La, Al1 and Al2, a coarser mesh of k-points may change the gradient by up to a quarter, or by 0.04 × 10²¹ V/m² where it is small."]}, "run_times": {"this_property": ["r²SCAN single point with electric field gradients (7 atoms, 3,042 k-points): 25 s on 16 vCPUs (Intel Xeon).", "r²SCAN single point with electric field gradients (7 atoms, 1,440 k-points): 16 s on 4 vCPUs (AMD EPYC).", "r²SCAN single point (7 atoms, 640 k-points): 7 s on 4 vCPUs (AMD EPYC).", "Together these used 8.2 vCPU-minutes."]}}